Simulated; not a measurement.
{"formula": "Ca2Pt4Si3Sb", "space_group": "P-4m2", "property": "orbital make-up of the electronic states", "method": {"name": "r²SCAN, with Löwdin's projections of the states", "program": "our DFT code", "known_error": "In our tests on 61 crystals, our DFT code and VASP agreed within 0.05 eV on a centre and 1 point on a share nine times in ten, but another choice of orbitals often changes a share by 10 to 60% of itself, and typically moves a centre by 0.1 eV, or by 0.3 for an early metal's d and 0.7 for a metal's p."}, "notes": ["Our DFT code projects the states on free atoms' orbitals, made orthogonal by Löwdin's method, and our own script averages over energy, so counts and shares are approximate.", "A shell's centre is the mean energy of the middle 80% of its filled states, over all its element's atoms, and its marks are the means around their 10% and 90% points. Its count includes its share of the bonds, so a formally empty shell has one too.", "Energies are from the Fermi level, and states are counted down to −12 eV, or −17 for Si 3p, Sb 5s and Sb 5p. A shell may have gaps between its marks, so its centre is a mean and needn't be a level. Weight in a distant band can pull a mark far out, and the centre too.", "Densities of states are of both spins, and are converged to about 5%, except beside narrow peaks and in dips. Those at the Fermi level are averaged over about 0.1 eV, so beside a steep edge they take in its tail.", "The rest of the states lies in shells that aren't named, such as most elements' outer s, or in no orbital, as between the atoms. Most metals' empty p shells aren't projected on, so their neighbours' counts and shares take in part of that weight.", "The empty d shell of Ca is projected on for the shares, and not for the counts.", "The d shell of Ca is wide enough to take in part of the neighbours' states, so its weight at the Fermi level can be too high.", "These states are calculated without spin–orbit coupling, which would split Pt 5d and Sb 5p."], "values": {"filled_shells": {"Pt 5d": {"electrons_per_atom": 9.1, "centre_eV": -4.21, "lower_mark_eV": -6.2, "upper_mark_eV": -2.1}, "Si 3p": {"electrons_per_atom": 3.0, "centre_eV": -4.12, "lower_mark_eV": -7.0, "upper_mark_eV": -0.6}, "Sb 5s": {"electrons_per_atom": 1.6, "centre_eV": -10.42, "lower_mark_eV": -12.5, "upper_mark_eV": -2.8}, "Sb 5p": {"electrons_per_atom": 3.5, "centre_eV": -4.59, "lower_mark_eV": -8.3, "upper_mark_eV": -0.9}}, "states_at_the_fermi_level_per_eV_per_atom": 0.39, "mean_states_per_eV_per_atom_in_ranges_from_the_fermi_level": {"−1.5 to 0 eV": 0.42, "−0.3 to 0 eV": 0.41, "0 to 0.3 eV": 0.39, "0 to 1.5 eV": 0.36}, "shares_at_the_fermi_level_percent": {"Si 3p": 32, "Pt 5d": 29, "Ca 3d": 15, "Sb 5p": 6, "Sb 5s": 2, "the rest": 15}, "states_at_the_fermi_level_per_eV_per_atom_of_its_element": {"Ca 3d": 0.3, "Pt 5d": 0.29, "Si 3p": 0.42, "Sb 5s": 0.069, "Sb 5p": 0.24}}, "structure": {"cell": {"a": 4.306, "c": 10.087}, "sites": [["Ca", "2g", 0, 0.5, 0.2414], ["Pt", "1a", 0, 0, 0], ["Pt", "1b", 0.5, 0.5, 0], ["Pt", "2g", 0, 0.5, 0.6454], ["Si", "1c", 0.5, 0.5, 0.5], ["Si", "2g", 0, 0.5, 0.8809], ["Sb", "1d", 0, 0, 0.5]], "relaxed_in": "r²SCAN", "starting_structure": "a calculated one from the Alexandria database"}, "ground_state": {"method": "r²SCAN", "program": "our DFT code", "energy_above_hull_meV_per_atom": 87, "magnetic_order": "none"}, "notes_on_the_results": {"notes": ["Within 1.5 eV of the Fermi level the density of states, per eV and atom and averaged over about 0.1 eV, is highest (0.58) at −0.60 eV. Within 1.5 eV of the Fermi level it is lowest (0.25) at +1.30 eV."]}, "run_times": {"this_property": ["Our DFT code, r²SCAN single point with density of states, 2 runs (10 atoms, 256 k-points, 1,575-point k-mesh for the density of states): 29 to 38 s each on 16 vCPUs (Intel Xeon).", "Of these, the runs added for the analysis of the shells (methods run: r²SCAN) used 10 vCPU-minutes.", "Of these, the runs added for the analysis of the Fermi level (methods run: r²SCAN) used 7.7 vCPU-minutes.", "A calculation may also rest on runs that weren't added for it."]}}